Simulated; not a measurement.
{"material": "amorphous As₂₇Te₂₉S₂₇Se₁₇", "family": "infrared chalcogenide glasses", "design": {"base": "As", "second": "Se", "second_percent": 17, "third": "Te", "third_percent": 29, "fourth": "S", "fourth_percent": 27}, "nominal_atomic_percent": {"As": 27.0, "S": 27.0, "Se": 17.0, "Te": 29.0}, "method": "One cell of this glass, which learned potentials quenched from the melt and DFT then relaxed. One cell's values scatter about the glass's. The melts were cooled under a load, which was chosen to bring six trial glasses near their measured densities. So fast a quench leaves more disorder than a real glass has, and the composition may really crystallise or unmix. VASP then calculated the cells in r²SCAN+rVV10 at one k-point, without spin. A cell counts as relaxed if no force is over 0.15 eV/Å. A learned potential proposes how the ions follow a strain or a field, and directions in which it slides are pinned. That can leave one cell's modulus a fifth too high. The moduli are Voigt's averages, an upper bound. Neighbours are counted within 0.4 Å of the sum of their covalent radii but not across four-membered rings, and their means are over the atoms. The mean bond length averages each kind of bond's median. The formation energy is from the elements' crystals and molecules, whose runs had their own cutoff and k-meshes, with no correction. The electrons' responses are plain r²SCAN's. The spectrum is of independent electrons on a finer mesh, with the empty bands raised by HSE06's shift. Tauc's line is fitted where α is 100,000 to 400,000 per cm. The index is at 1550 nm, from that spectrum alone. The index leaves out the defects' absorption, below the Tauc gap or under 0.25 eV in r²SCAN. A nearly gapless cell's index can be a fifth from the others'.", "check_against_measurements": {"summary": "Against measurements on chalcogenide films and glasses, this method's mean error, and its root-mean-square error in a change, were: density 3% low and 4% (32 cases, and 1 with no value); Young's modulus 14% low and 20% (32 cases); index 7% high and 11% (18 cases); dielectric constant κ 4% high and 24% (8 cases, and 2 with no value); Tauc gap 22% low and 29% (27 cases). Over amorphous materials of all sorts, they were 1% high and 2% for 50 bond lengths, and 1% high and 13% for 53 coordination numbers. Between like materials the Tauc gap did no better than predicting no change. There were too few cases to judge dielectric constant κ. No formation energy or thermal conductivity was compared.", "properties": {"density": {"bar": "met", "least_change_taken_as_resolved": "10%"}, "Young's modulus": {"bar": "missed, with an error in a change of 20%, against a bar of 13% and 44% for predicting no change", "least_change_taken_as_resolved": "22%"}, "refractive index": {"bar": "missed, with an error in a change of 11%, against a bar of 3.5% and 22% for predicting no change", "least_change_taken_as_resolved": "13%"}, "mean bond length": {"bar": "missed, with an error in a change of 2.7% among films, against a bar of 2% and 22% for predicting no change", "least_change_taken_as_resolved": "4%"}, "mean coordination number": {"bar": "missed, with an error in a change of 13% (15% among films), against a bar of 10% and 69% for predicting no change", "least_change_taken_as_resolved": "17%"}}, "failed": {"Tauc gap, between like materials": "an error in a change of 29%, against a bar of 9% and 24% for predicting no change"}}, "atoms_in_the_cell": {"As": 26, "S": 26, "Se": 17, "Te": 28}, "density_g_per_cm3": 4.411, "youngs_modulus_gpa": 17.585, "mean_coordination": 2.33, "mean_bond_length_angstrom": 2.481, "formation_energy_ev_per_atom": 0.014, "bulk_modulus_gpa": 10.678, "shear_modulus_gpa": 7.174, "failures": [], "structure_from_the_learned_potential": {"cubic_cell_side_angstrom": 14.168, "positions_angstrom": {"As": [[10.897, 9.946, 11.084], [10.335, 6.804, 0.961], [5.764, 3.7, 1.034], [0.618, 1.595, 10.393], [13.712, 13.854, 3.714], [12.785, 1.689, 13.241], [9.425, 13.827, 1.564], [3.164, 9.574, 10.982], [8.442, 6.299, 3.851], [13.898, 8.553, 10.048], [11.785, 8.192, 3.443], [9.851, 11.732, 4.344], [4.231, 11.089, 3.079], [2.699, 3.583, 3.125], [6.688, 14.155, 4.279], [2.16, 9.176, 5.677], [7.417, 9.554, 3.54], [10.521, 5.334, 7.389], [4.95, 5.868, 4.666], [13.462, 4.767, 12.536], [12.958, 12.787, 10.231], [1.244, 11.675, 7.878], [7.603, 0.749, 0.213], [1.664, 5.535, 9.726], [7.156, 10.028, 11.797], [3.052, 0.081, 3.546]], "S": [[0.451, 0.314, 1.737], [7.645, 2.537, 1.561], [4.628, 13.576, 5.081], [12.608, 8.746, 11.959], [7.061, 11.918, 13.026], [13.774, 3.456, 0.181], [8.383, 4.96, 7.232], [3.806, 3.965, 5.125], [1.972, 9.498, 7.921], [10.427, 5.422, 13.41], [12.377, 3.061, 11.425], [0.394, 0.492, 12.357], [12.551, 7.095, 1.528], [13.431, 0.366, 8.948], [5.315, 6.124, 6.952], [6.241, 10.871, 2.132], [11.671, 11.799, 8.634], [9.833, 5.167, 2.492], [4.432, 9.383, 5.457], [1.508, 8.064, 11.409], [0.696, 11.538, 10.079], [13.386, 9.783, 3.547], [7.686, 12.301, 5.195], [9.274, 10.42, 2.558], [13.709, 6.277, 9.394], [4.374, 2.308, 2.184]], "Se": [[7.113, 7.551, 2.247], [1.58, 4.338, 11.818], [0.271, 1.545, 5.114], [3.059, 5.622, 2.05], [9.467, 1.768, 8.974], [3.186, 8.94, 2.521], [1.523, 12.692, 4.596], [10.032, 10.081, 5.975], [3.884, 9.557, 13.303], [2.136, 6.766, 5.821], [5.921, 2.43, 11.18], [9.228, 8.983, 12.5], [7.316, 1.445, 6.142], [7.809, 11.002, 9.587], [11.009, 1.375, 1.911], [6.883, 4.481, 4.078], [12.723, 6.907, 5.19]], "Te": [[3.442, 2.166, 7.832], [6.669, 13.351, 9.622], [10.476, 12.461, 13.768], [10.601, 6.076, 10.078], [10.666, 8.575, 8.803], [12.82, 3.426, 4.451], [10.502, 1.951, 4.451], [1.72, 9.071, 0.455], [12.511, 11.169, 1.677], [9.151, 2.114, 12.806], [0.91, 12.102, 0.938], [2.848, 0.237, 9.723], [5.017, 7.943, 9.999], [10.251, 14.142, 11.513], [13.007, 11.255, 6.642], [4.858, 6.119, 12.248], [3.866, 12.999, 1.269], [4.691, 4.322, 9.992], [11.337, 2.816, 7.503], [8.887, 13.972, 7.349], [0.752, 6.321, 3.743], [7.255, 7.545, 7.062], [7.949, 5.304, 10.127], [1.094, 3.622, 7.872], [7.706, 5.721, 12.946], [5.066, 12.629, 11.828], [4.595, 2.173, 13.347], [5.676, 9.953, 7.536]]}}, "structure_relaxed_by_dft": {"cubic_cell_side_angstrom": 14.257, "positions_angstrom": {"As": [[11.287, 9.911, 11.112], [10.484, 7.021, 1.039], [5.517, 3.666, 1.035], [0.606, 1.405, 10.333], [13.752, 13.971, 3.765], [12.988, 1.516, 13.211], [9.404, 14.227, 1.528], [3.286, 9.437, 11.191], [8.4, 6.43, 3.787], [14.219, 8.315, 10.101], [11.794, 8.334, 3.587], [9.763, 12.106, 4.069], [4.121, 11.181, 3.189], [2.539, 3.767, 3.347], [6.653, 0.038, 4.219], [2.366, 9.556, 5.873], [7.405, 9.711, 3.573], [10.407, 5.234, 7.354], [4.948, 5.99, 4.818], [13.868, 4.576, 12.501], [12.74, 12.817, 10.171], [1.134, 12.07, 8.117], [7.7, 1.019, 14.242], [1.828, 5.334, 9.641], [7.457, 10.169, 11.955], [2.973, 0.106, 3.584]], "S": [[0.395, 0.304, 1.777], [7.454, 2.586, 1.567], [4.614, 13.682, 5.06], [12.865, 8.501, 11.948], [7.249, 12.087, 13.133], [14.096, 3.222, 0.038], [8.308, 4.799, 7.364], [3.744, 4.14, 5.296], [2.425, 10.204, 8.06], [10.75, 5.697, 13.517], [12.719, 2.889, 11.354], [0.391, 0.198, 12.26], [12.659, 7.227, 1.763], [13.422, 0.292, 8.907], [5.291, 6.221, 7.096], [6.179, 11.1, 2.279], [11.452, 12.021, 8.497], [9.717, 5.295, 2.34], [4.639, 9.476, 5.538], [1.699, 7.797, 11.49], [0.381, 11.483, 10.141], [13.352, 10.026, 3.728], [7.697, 12.432, 5.116], [9.217, 10.603, 2.472], [13.932, 6.075, 9.477], [4.131, 2.4, 2.34]], "Se": [[7.041, 7.752, 2.256], [1.837, 4.071, 11.701], [0.278, 1.524, 5.178], [2.85, 5.732, 2.18], [9.462, 1.701, 8.972], [3.222, 8.998, 2.546], [1.463, 12.758, 4.632], [10.248, 10.446, 5.822], [4.106, 9.161, 13.433], [2.069, 7.17, 6.253], [5.561, 2.056, 11.401], [9.572, 9.089, 12.57], [7.324, 1.453, 6.09], [8.076, 11.034, 9.69], [10.94, 1.746, 1.842], [6.828, 4.615, 4.094], [12.607, 7.022, 5.371]], "Te": [[3.33, 1.907, 7.633], [6.736, 13.246, 9.641], [10.503, 12.719, 13.959], [10.761, 6.101, 10.067], [10.865, 8.61, 8.833], [12.986, 3.477, 4.508], [10.622, 2.102, 4.456], [1.842, 9.136, 0.441], [12.434, 11.318, 1.726], [9.407, 2.385, 12.785], [0.791, 12.17, 0.989], [2.775, 14.046, 9.388], [5.235, 7.993, 10.144], [10.258, 0.071, 11.595], [12.608, 11.279, 6.287], [5.087, 5.971, 12.235], [3.787, 13.051, 1.319], [4.845, 4.125, 10.089], [11.373, 2.799, 7.612], [8.914, 14.042, 7.293], [0.725, 6.571, 4.173], [7.343, 7.448, 7.223], [8.134, 5.501, 10.427], [1.06, 3.45, 7.86], [8.133, 5.697, 13.198], [5.199, 12.404, 11.877], [4.259, 2.043, 13.617], [5.938, 10.003, 7.584]]}}, "run_times": ["melt and quench on a learned NEP in LAMMPS, and an anneal on PET-MAD-S 1.6, 6 runs (97 to 103 atoms): 981 to 1,381 s each on 4 vCPUs (AMD EPYC).", "r²SCAN+rVV10 relaxation in VASP, 6 runs (97 to 103 atoms): 823 to 4,150 s each on 16 vCPUs (AMD EPYC, Intel Xeon).", "r²SCAN response to a field in VASP, 3 runs (97 to 103 atoms): 1,372 to 3,245 s each on 16 vCPUs (AMD EPYC, Intel Xeon).", "r²SCAN+rVV10 force constants in VASP, 3 runs (97 to 103 atoms): 510 to 738 s each on 16 vCPUs (AMD EPYC, Intel Xeon).", "r²SCAN+rVV10 elastic constants in VASP, 5 runs (97 to 103 atoms): 856 to 1,367 s each on 16 vCPUs (AMD EPYC, Intel Xeon).", "HSE06 levels in VASP, 4 runs (97 to 103 atoms): 167 to 310 s each on 16 vCPUs (AMD EPYC, Intel Xeon).", "r²SCAN optical spectrum in VASP, 4 runs (97 to 103 atoms): 589 to 1,054 s each on 16 vCPUs (AMD EPYC, Intel Xeon).", "r²SCAN response to a field in VASP, with no result: 111 s on 16 vCPUs (AMD EPYC).", "r²SCAN+rVV10 elastic constants in VASP, with no result: 553 s on 16 vCPUs (Intel Xeon)."]}